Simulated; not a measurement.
{"series": "Decomposition of Ni(L)2 in the gas", "what_changes": "the ligand L", "about": "These values are gathered from the members' own records, and the series may have further members that aren't given here. A pair of members is compared in the methods that have both. The methods disagree on it if two put it in opposite orders, each by more than any stated margin, and it's otherwise too close to tell if one is within that margin. Signs are counted likewise. A percentage is null where the mean size is within the margin. Agreement between methods doesn't show that they're right.", "quantities": [{"quantity": "log10 of the forward rate per second of the first step of decomposition, or of a ceiling on it, at 300 °C", "methods_and_checks": ["Single points in Gaussian bases in the DFT code, on PBE0-D3(BJ) structures, for the single steps that a search with the learned potential OrbMol-v2 found likeliest. Saddles have transition-state theory's rates, and bonds that break without one a ceiling, from rejoining at every collision. The rates are for 10 Pa of the vapour in 100 Pa of N2, and are forward ones alone, so less is lost where the products rejoin. Surfaces, chains and routes of several steps aren't counted, and can be far faster. Against 5 measured rates of silanes' and aluminium alkyls' eliminations at high pressure, the rates were off by a mean factor of 18.1 in ωB97M-V, 19.8 in PBE0-D3(BJ) and 86.0 in r²SCAN-D4. As free-energy barriers, in ωB97M-V, 8 differences between them of over 0.2 eV (0.68 on average) were 29% off, and 100% had the right sign. So ωB97M-V missed our pass mark (tenfold, with differences under 50% off and 85% right in sign). No transition metal's rate was checked, nor the slowing at low pressure."], "members": [{"member": "Ni(CH2CHCH2)2", "note": "In ωB97M-V at 300 °C the fastest is Ni(CH2CHCH2)2 → Ni + CH2CHCH2CH2CHCH2, which has only a ceiling. It's for single molecules, with no oligomer counted. Its own record has doubts.", "ωB97M-V": -4.4, "PBE0-D3(BJ)": -6.0, "r²SCAN-D4": -11.8, "ωB97M(2)": -17.7, "CCSD(T)": -12.1}, {"member": "Ni(EtCp)2", "note": "In ωB97M-V at 300 °C the fastest is Ni(EtCp)2 → NiH(EtCp) + cyclo[C(CHCH3)CHCHCHCH], which has only a ceiling. It's for single molecules, with no oligomer counted. Its own record has doubts.", "ωB97M-V": -8.1, "PBE0-D3(BJ)": -7.0, "r²SCAN-D4": -4.0, "ωB97M(2)": -6.0}, {"member": "Ni(Me-amd)2", "note": "In ωB97M-V at 300 °C the fastest is Ni(Me-amd)2 → NiH(Me-amd) + CH3NC(CH3)NCH2, which has only a ceiling. It's for single molecules, with no oligomer counted. Its own record has doubts.", "ωB97M-V": -2.3, "PBE0-D3(BJ)": -3.4, "r²SCAN-D4": -3.5, "ωB97M(2)": -4.7, "CCSD(T)": -5.1}, {"member": "Ni(acac)2", "note": "In ωB97M-V at 300 °C the fastest is Ni(acac)2 → Ni(acac)(CH3) + CH3C(O)CHCO, which has only a ceiling. It's for single molecules, with no oligomer counted. Its own record has doubts.", "ωB97M-V": -6.0, "PBE0-D3(BJ)": -5.3, "r²SCAN-D4": -4.3, "ωB97M(2)": -6.2, "CCSD(T)": -4.7}, {"member": "Ni(dmap)2", "note": "In ωB97M-V at 300 °C the fastest is Ni(dmap)2 → NiH(dmap) + CH3N(CH3)CH2C(CH3)O, which has the rate of its saddle. It's for single molecules, with no oligomer counted. Its own record has doubts.", "ωB97M-V": -1.4, "PBE0-D3(BJ)": -0.3, "r²SCAN-D4": 0.2, "ωB97M(2)": -3.2, "CCSD(T)": -1.6}, {"member": "Ni(iPr-dad)2", "note": "In ωB97M-V at 300 °C the fastest is Ni(iPr-dad)2 → Ni(iPr-dad) + iPr-dad, which has only a ceiling. It's for single molecules, with no oligomer counted. Its own record has doubts.", "ωB97M-V": -0.2, "PBE0-D3(BJ)": -0.4, "r²SCAN-D4": 0.8, "ωB97M(2)": 1.3}, {"member": "NiCl2", "note": "In ωB97M-V at 300 °C the fastest is NiCl2 → NiCl + Cl, which has only a ceiling. The vapour is then mostly oligomers, whose own channels weren't calculated, so this is only the route through the few single molecules, and not the vapour's rate. Its own record has doubts.", "ωB97M-V": -21.9, "PBE0-D3(BJ)": -23.2, "r²SCAN-D4": -26.2, "ωB97M(2)": -20.9, "CCSD(T)": -24.1}, {"member": "NiCp2", "note": "In ωB97M-V at 300 °C the fastest is NiCp2 → NiCp + Cp, which has only a ceiling. It's for single molecules, with no oligomer counted. Its own record has doubts.", "ωB97M-V": -10.0, "PBE0-D3(BJ)": -10.8, "r²SCAN-D4": -13.5, "ωB97M(2)": -12.8, "CCSD(T)": -13.5}, {"member": "NiF2", "note": "In ωB97M-V at 300 °C the fastest is NiF2 → NiF + F, which has only a ceiling. It's for single molecules, with no oligomer counted. Its own record has doubts.", "ωB97M-V": -32.6, "PBE0-D3(BJ)": -32.6, "r²SCAN-D4": -35.3, "ωB97M(2)": -31.3, "CCSD(T)": -34.7}, {"member": "NiI2", "note": "In ωB97M-V at 300 °C the fastest is NiI2 → NiI + I, which has only a ceiling. It's for single molecules, with no oligomer counted. Its own record has doubts.", "ωB97M-V": -8.5, "PBE0-D3(BJ)": -11.0, "r²SCAN-D4": -14.9, "ωB97M(2)": -9.4, "CCSD(T)": -11.0}], "agreement": {"margin": 0.5, "all methods": {"on_each_member's_sign": {"agree": 8, "disagree": 0, "too_close_to_tell": 2}, "on_each_pair's_order": {"agree": 35, "disagree": 5, "too_close_to_tell": 5}}, "PBE0-D3(BJ) against ωB97M-V": {"on_each_member's_sign": {"agree": 8, "disagree": 0, "too_close_to_tell": 2}, "on_each_pair's_order": {"agree": 41, "disagree": 1, "too_close_to_tell": 3}, "mean_difference": -0.46, "mean_absolute_difference_as_percent_of_the_mean_size": 10.9, "mean_absolute_difference_in_changes_between_members_as_percent_of_their_mean_size": 13.4}, "r²SCAN-D4 against ωB97M-V": {"on_each_member's_sign": {"agree": 8, "disagree": 0, "too_close_to_tell": 2}, "on_each_pair's_order": {"agree": 39, "disagree": 3, "too_close_to_tell": 3}, "mean_difference": -1.71, "mean_absolute_difference_as_percent_of_the_mean_size": 35.5, "mean_absolute_difference_in_changes_between_members_as_percent_of_their_mean_size": 41.9}, "ωB97M(2) against ωB97M-V": {"on_each_member's_sign": {"agree": 9, "disagree": 0, "too_close_to_tell": 1}, "on_each_pair's_order": {"agree": 39, "disagree": 4, "too_close_to_tell": 2}, "mean_difference": -1.55, "mean_absolute_difference_as_percent_of_the_mean_size": 28.6, "mean_absolute_difference_in_changes_between_members_as_percent_of_their_mean_size": 40.2}, "CCSD(T) against ωB97M-V": {"on_each_member's_sign": {"agree": 8, "disagree": 0}, "on_each_pair's_order": {"agree": 25, "disagree": 2, "too_close_to_tell": 1}, "mean_difference": -2.46, "mean_absolute_difference_as_percent_of_the_mean_size": 25.6, "mean_absolute_difference_in_changes_between_members_as_percent_of_their_mean_size": 24.4}}}]}